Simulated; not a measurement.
{"formula": "Pb6Se5S", "space_group": "C2/m", "property": "spin–orbit splittings at the band edges", "method": {"name": "r²SCAN with spin–orbit coupling", "program": "dft", "known_error": "In our tests on 11 semiconductors with no atom heavier than tellurium, r²SCAN's split-off energies were typically 5% under the measured ones (in Carrier and Wei, arXiv:cond-mat/0403409), while its gaps are usually too narrow, and its spin splittings have had only one test against measurement (Sakano et al., arXiv:1205.3005)."}, "notes": ["The bands, and so the gap, were made self-consistent with spin–orbit coupling, with no atom moved.", "The crystal has an inversion, which with time reversal keeps every level twofold, so no band's spins are split.", "Coordinates of k are in the reciprocal axes of the conventional cell.", "The remaining notes are on the crystal's structure and ground state.", "Without spin–orbit coupling, the gap in r²SCAN+rVV10 of a compound of Pb, Bi or Po can be far wider than the real one, as it is in PbTe and Bi₂Te₃.", "With spin–orbit coupling a gap in r²SCAN+rVV10 is usually too narrow, so it needn't be nearer the real one than the gap without."], "caution": "Some of these results are doubtful; see the notes after them.", "structure": {"cell": {"a": 7.481, "b": 12.962, "c": 7.48, "beta": 109.49}, "sites": [["Pb", "4i", 0.2554, 0, 0.7465], ["Pb", "8j", 0.2458, 0.3364, 0.7469], ["Se", "2a", 0, 0, 0], ["Se", "4g", 0, 0.3307, 0], ["Se", "4h", 0, 0.1659, 0.5], ["S", "2d", 0, 0.5, 0.5]], "relaxed_in": "r²SCAN+rVV10", "starting_structure": "a calculated one from the Alexandria database"}, "values": {"r²SCAN_gap_without_the_coupling_eV": 0.61, "r²SCAN_gap_with_the_coupling_eV": 0.06, "valence_top_at": "zone-boundary point k = (0, 1, 0)", "conduction_bottom_at": "Γ", "valence_spin_splitting_meV": 0, "valence_spin_splitting_coefficient_α_eV_Å": 0, "conduction_spin_splitting_meV": 0, "conduction_spin_splitting_coefficient_α_eV_Å": 0}, "ground_state": {"method": "r²SCAN+rVV10", "program": "dft", "energy_above_hull_meV_per_atom": 3, "magnetic_order": "none"}, "notes_on_the_results": {"notes": ["In so narrow a gap the coupling may have inverted the bands, which this calculation doesn't check.", "Without the coupling, neither edge is a threefold level that lies clear of the other bands, so no split-off energy is given."]}, "run_times": {"this_property": ["r²SCAN single point, 2 runs (12 atoms): 12 s (3×3×3 k-mesh) and 31 s (5×5×5 k-mesh) on 4 vCPUs (Intel Xeon).", "r²SCAN single point with band energies, 2 runs (12 atoms, 80 k-points): 13 s (bands at 37 k-points) and 20 s (bands at 136 k-points) on 16 vCPUs (Intel Xeon).", "r²SCAN+SOC single point with band energies (12 atoms, 60 k-points, with a search for the band edges over many further k-points): 23 s on 16 vCPUs (Intel Xeon).", "Together these used 18 vCPU-minutes."]}}